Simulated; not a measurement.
{"formula": "BaBiAuSe3", "space_group": "P2_1/m", "property": "band gap under pressure", "method": {"name": "r²SCAN+rVV10, from cells of slightly less and more volume with the shape and atoms relaxed, at 0 K", "program": "dft", "known_error": "In our tests of r²SCAN on nine mostly stiff crystals without moments, the gap's dE/d ln V was on average 1.0 eV from the measured one and its dE/dP 7 meV per GPa, though a soft crystal's error per GPa can be many times that."}, "notes": ["The remaining notes are on the crystal's structure and ground state.", "The ground state's two gaps alone don't show whether spin–orbit coupling has inverted the bands.", "Without spin–orbit coupling, the gap in r²SCAN+rVV10 of a compound of Pb, Bi or Po can be far wider than the real one, as it is in PbTe and Bi₂Te₃.", "With spin–orbit coupling a gap in r²SCAN+rVV10 is usually too narrow, unless the bands are inverted, so it needn't be nearer the real one than the gap without."], "caution": "Some of these results are doubtful; see the notes after them.", "structure": {"cell": {"a": 8.677, "b": 4.278, "c": 9.463, "beta": 104.02}, "sites": [["Ba", "2e", 0.191, 0.25, 0.2516], ["Bi", "2e", 0.6733, 0.25, 0.154], ["Au", "2e", 0.0869, 0.25, 0.5813], ["Se", "2e", 0.1016, 0.25, 0.8752], ["Se", "2e", 0.5596, 0.25, 0.8402], ["Se", "2e", 0.745, 0.25, 0.4759]], "relaxed_in": "r²SCAN+rVV10", "starting_structure": "a calculated one from the Alexandria database"}, "values": {"gap_slope_with_pressure_meV_per_GPa": null, "gap_slope_with_log_volume_eV": null, "least_direct_gap_slope_with_log_volume_eV": null, "hydrostatic_bulk_modulus_GPa": 40.0}, "ground_state": {"method": "r²SCAN+rVV10", "program": "dft", "energy_above_hull_meV_per_atom": 78, "band_gap_eV": 0.72, "band_gap_with_spin_orbit_eV": 0.24, "magnetic_order": "none"}, "notes_on_the_results": {"notes": ["With 2% less and more volume (steps of 0.02 in ln V), and the shape and atoms relaxed, the pressure changes by +0.84 and −0.76 GPa, which is a bulk modulus of 40.0 GPa. Each 1% of volume changes a by 0.62%, b by 0.16% and c by 0.19%, and the angles too.", "The r²SCAN+rVV10 gap changes by +50 meV when squeezed and by −89 meV when stretched. Those make no single slope. The squeezed side alone gives a dE/d ln V of −2.51 eV and the stretched side −4.47, and neither counts as a result.", "The least direct gap changes by +47 meV when squeezed and by −87 meV when stretched. Those make no single slope. The squeezed side alone gives a dE/d ln V of −2.36 eV and the stretched side −4.37, and neither counts as a result.", "Spin–orbit coupling more than halves the gap in r²SCAN+rVV10, so these values, which leave it out, may be far off.", "The remaining notes are on the crystal's structure and ground state.", "Started from a learned potential's guess instead, DFT relaxes the crystal into another form, with space group P2_1/m and 27.75 Å³ per atom, which is 11 meV per atom lower, and which the energy above the hull doesn't count."]}, "run_times": {"this_property": ["r²SCAN+rVV10 relaxation in a fixed cell, 9 runs (12 atoms, 120 k-points): from 19 s (5 steps) to 40 s (7 steps) on 16 vCPUs (AMD EPYC), summing to 4.5 min.", "r²SCAN+rVV10 single point with band energies, 3 runs (12 atoms, 72 k-points): from 11 s to 14 s (both of those: bands at 45 k-points) on 16 vCPUs (AMD EPYC), summing to 37 s.", "Together these used 81 vCPU-minutes."]}}